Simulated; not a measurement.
{"title": "GaCl(g) → GaCl*, on Ge(001)-2×1", "sort": "adsorption of a growth species", "process": "epitaxy on Ge from the vapour, or its doping, pretreatment or contamination", "equation": "GaCl(g) → GaCl*", "surface": "Ge(001)-2×1: rows of dimers, eight to a cell. It is clean. In the equation, * marks a group on the surface.", "molecules": ["gallium monochloride"], "series": [{"series": "adsorption of a growth species, as the reaction changes (crystal: Ge; face: (001)-2×1; cover: none)", "what_changes": "the reaction", "here": "GaCl(g) → GaCl*"}, {"series": "adsorption of a growth species, as the crystal changes (reaction: GaCl(g) → GaCl*; face: (001)-2×1; cover: none)", "what_changes": "the crystal", "here": "Ge"}], "method": {"slab": "The slab has 7 atomic layers, and was built at the bulk's r²SCAN+rVV10 lattice constants. Its lowest two layers are held, as is the underside's ending of H. The top's reconstruction and cover were chosen, and weren't tested against others. For this record DFT relaxed all but the 64 held atoms of the slab's 144 (Ge₁₁₂H₃₂), in a periodic cell of 16.00 by 16.00 Å at 90° (2.56 nm²) that is 25 Å high.", "dft": "Plane-wave PAW DFT in our DFT code, with a cutoff of 510 eV (around which the plane waves fade out), the single k-point (0.25, 0.25), Gaussian smearing of 0.02 eV and a dipole correction. Each gas is one molecule in a box, at the same cutoff. Structures were converged on r²SCAN+rVV10's own forces, to 0.03 eV/Å unless a doubt says otherwise, by our optimiser, in which a learned potential only chooses the next point. Each energy is then a single point with a search for lower electronic states, magnetic ones included. The values in HSE06-D3(BJ), rev-vdW-DF2 and RPBE are such single points on r²SCAN+rVV10's structures, and not those methods' own minima or saddles. RPBE has no dispersion term, so can put a state that dispersion binds, as it does a large adsorbed molecule, far too high.", "search": "Where a state's sites or forms were searched, that was done with the potential PET-MAD (PET-MAD-S 1.6, learned from r²SCAN without spin), with D3(BJ) added. DFT relaxed the lowest few, and its lowest is given, passing over any that were seen to have split or swapped atoms. A lower form may exist."}, "known_errors": ["This sort of step hasn't been checked against measurements. Where 17 of our saddles' energies from the gas were set against experiments, mostly for small molecules on silicon and metals, r²SCAN+rVV10 was off by 0.38 eV on average (70% of their mean size), and too low in 16. On the same structures the error was 0.30 eV (55%) in rev-vdW-DF2, 0.28 eV (51%) in RPBE.", "On our structures, mostly of non-metals, VASP's single points repeated 133 of r²SCAN+rVV10's barriers to 0.008 eV on average (1% of their mean size), and 159 reaction energies to 0.012 eV (1%). A finer k-mesh moved such values by under 0.01 eV on average (under 1%), and by 0.17 eV at most.", "Energies are electronic ones, extrapolated to no smearing, with no zero-point, thermal or entropy terms and no spin–orbit coupling. They hold for this slab and coverage, and the slab's size wasn't varied for this case."], "values": [{"quantity": "adsorption energy", "definition": "The energy with the molecule in the lowest place that was found, less that of the surface and the molecule apart, so it's negative where it binds. No path from the gas was calculated.", "eV": {"r²SCAN+rVV10": -1.49, "HSE06-D3(BJ)": -1.43, "rev-vdW-DF2": -1.06, "RPBE": -0.52}, "agreement": "The slab's 3 methods with dispersion agree on the sign, and span 0.43 eV, or 29% of r²SCAN+rVV10's value. RPBE, without dispersion, has the same sign as r²SCAN+rVV10."}], "states": {"about": "All of these are r²SCAN+rVV10's, unless a key names another method. An atom's number is its place in the cell, and a bonded neighbour is any atom within about 1.3 times the sum of the covalent radii, which at a saddle can be a mere contact. Bader's charges are left out where their basins were doubtful, and on a slab with covalent bonds between like atoms, where their signs can mislead. Löwdin's are on another scale, and are too positive by the electrons that their orbitals miss, as their mean shows. A slab's gap and edges are those of the whole thin slab at its k-points, surface states and underside included, so they aren't the material's own. Those points omit Γ, so they can overstate even the slab's gap, and serve only to compare states. Where a molecule has no bound empty level, its LUMO is a state of its box. The dipole is the whole cell's, and is positive where its positive end is on top.", "each": [{"state": "the surface", "formula": "Ge₁₁₂H₃₂", "forms_relaxed_by_dft": 2, "loewdin_charges_e": {"mean of all atoms": 0.03}, "gap_eV": {"r²SCAN+rVV10": 0.72, "HSE06-D3(BJ)": 1.07}, "band_edges_from_the_vacuum_eV": {"r²SCAN+rVV10": {"highest_filled": -5.14, "lowest_empty": -4.41}, "HSE06-D3(BJ)": {"highest_filled": -5.23, "lowest_empty": -4.15}}, "dipole_e_Å": -0.1}, {"state": "GaCl in the gas", "formula": "GaCl", "bonded_neighbours_Å": {"Ga1": "Cl2 2.20", "Cl2": "Ga1 2.20"}, "loewdin_charges_e": {"Ga1": 0.37, "Cl2": -0.3, "mean of all atoms": 0.04}, "homo_lumo_gap_eV": {"r²SCAN+rVV10": 4.64, "HSE06-D3(BJ)": 5.15}}, {"state": "GaCl on the surface", "formula": "GaGe₁₁₂H₃₂Cl", "forms_relaxed_by_dft": 8, "bonded_neighbours_Å": {"Ga145": "Cl146 2.20, Ge11 2.51, Ge7 2.54, Ge23 2.92", "Cl146": "Ga145 2.20"}, "loewdin_charges_e": {"Ga145": 0.3, "Cl146": -0.27, "mean of all atoms": 0.03}, "gap_eV": {"r²SCAN+rVV10": 0.77, "HSE06-D3(BJ)": 1.11}, "band_edges_from_the_vacuum_eV": {"r²SCAN+rVV10": {"highest_filled": -5.22, "lowest_empty": -4.45}, "HSE06-D3(BJ)": {"highest_filled": -5.3, "lowest_empty": -4.19}}, "dipole_e_Å": -0.21, "positions_Å": "Ge7 8.73 4.10 15.38; Ge11 8.85 7.89 15.29; Ge23 8.15 5.99 13.84; Ga145 7.91 6.08 16.75; Cl146 5.80 5.71 17.26"}]}, "run_times": ["relaxations with the learned potential PET-MAD and D3(BJ) (146 atoms): 403 s on 8 vCPUs (AMD EPYC).", "r²SCAN+rVV10 relaxation in our DFT code, with the learned potential PET-MAD choosing the steps, 10 runs (144 to 146 atoms): 106 to 705 s each on 16 vCPUs (AMD EPYC).", "r²SCAN+rVV10 single point in our DFT code, with a search for lower electronic states, 10 runs (144 to 146 atoms): 188 to 1,258 s each on 16 vCPUs (AMD EPYC, Intel Xeon, Intel Xeon 6975P-C).", "rev-vdW-DF2 single point in our DFT code, with a search for lower electronic states, 2 runs (144 to 146 atoms): 129 to 207 s each on 16 vCPUs (AMD EPYC).", "RPBE single point in our DFT code, with a search for lower electronic states, 2 runs (144 to 146 atoms): 130 to 422 s each on 16 vCPUs (AMD EPYC, Intel Xeon).", "HSE06-D3(BJ) single point in our DFT code, with a search for lower electronic states (144 atoms): 38 s on one H200.", "r²SCAN+rVV10 relaxation of a molecule in our DFT code, with the learned potential PET-MAD choosing the steps (2 atoms): 15 s on 8 vCPUs (AMD EPYC).", "r²SCAN+rVV10 single point of a molecule in our DFT code, with a search for lower electronic states (2 atoms): 13 s on 8 vCPUs (AMD EPYC).", "rev-vdW-DF2 single point of a molecule in our DFT code, with a search for lower electronic states (2 atoms): 8 s on 8 vCPUs (AMD EPYC).", "RPBE single point of a molecule in our DFT code, with a search for lower electronic states (2 atoms): 5 s on 8 vCPUs (AMD EPYC).", "HSE06-D3(BJ) single point of a molecule in our DFT code, with a search for lower electronic states (2 atoms): 11 s on 8 vCPUs (AMD EPYC).", "ωB97M-V single point of a molecule in our DFT code, with a search for lower electronic states (2 atoms): 25 s on 8 vCPUs (AMD EPYC).", "HSE06-D3(BJ) single point in our DFT code, with a search for lower electronic states (146 atoms): 36 s on one H100."]}